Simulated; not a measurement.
{"formula": "Ti2AlB6", "space_group": "P6/mmm", "property": "relaxed structure and formation energy", "method": {"name": "r²SCAN", "program": "dft", "known_error": "On alloys and other crystals with few anions or none in our tests, it missed measured formation enthalpies by 0.05 eV per atom and volumes by 1.5% on average. Its competing phases and elements may have used any of our builds. Put on one zero, their energies agreed within 0.13 meV per atom in nine of ten, but about one magnetic run in fifty ended in another state."}, "notes": ["A learned potential took the relaxation's first steps, and DFT finished it. No distortion of lower symmetry was looked for, except any that an order of spins or orbitals brings, so the crystal may be unstable against one.", "The hull is built from a list of measured and predicted phases of these elements, in the same method. Most of those were relaxed by a learned potential and then loosely by DFT, which in a few left the potential's cell as it was.", "In our tests the cohesive energies of 22 transition metals missed by 0.4 eV per atom on average, and a compound carries its elements' errors in proportion.", "The states at the Fermi level are averaged over about 0.1 eV.", "The formation energy is relative to ω-Ti (lower in r²SCAN than its usual form), fcc Al and α-rhombohedral B.", "Our list of phases has no other structure of this formula, so none was compared."], "structure": {"cell": {"a": 5.216, "c": 3.222}, "sites": [["Ti", "2c", "1/3", "2/3", 0], ["Al", "1a", 0, 0, 0], ["B", "6k", 0.3325, 0, 0.5]], "relaxed_in": "r²SCAN", "before_relaxation": {"source": "a calculated one from the Alexandria database", "space_group": "P6/mmm", "cell": {"a": 5.237, "c": 3.223}, "sites": [["Ti", "2c", "1/3", "2/3", 0], ["Al", "1a", 0, 0, 0], ["B", "6k", 0.3327, 0, 0.5]]}}, "values": {"formation_energy_eV_per_atom": -0.729, "energy_above_hull_meV_per_atom": 36, "cohesive_energy_eV_per_atom": 6.3, "band_gap_eV": 0.0, "states_at_fermi_level_per_eV_per_atom": 0.19, "unenhanced_sommerfeld_coefficient_mJ_per_K2_per_mol_of_atoms": 0.45, "density_g_per_cm3": 4.1, "volume_Å3_per_atom": 8.43, "magnetic_order": "none", "dimensions_of_bonding": 3, "is_polar": false, "nearest_neighbours_Å": {"B–B": 1.73, "Al–B": 2.37, "Ti–B": 2.37}, "neighbours": {"Ti": "12 B at 2.37 Å, 5 Ti (3 at 3.01 and 2 at 3.22 Å) and 3 Al at 3.01 Å", "Al": "12 B at 2.37 Å and 6 Ti at 3.01 Å", "B": "3 B (2 at 1.73 and 1 at 1.75 Å), 2 Al at 2.37 Å and 4 Ti at 2.37 Å"}, "shortest_distances_of_other_pairs_Å": {"Al–Al": 3.22}, "lowest_mixture_of_other_formulas": [{"formula": "TiB2", "space_group": "P6/mmm", "share_of_atoms": 0.667, "formation_energy_eV_per_atom": -1.115, "structure_is_from": "the Materials Project"}, {"formula": "Al23B50", "space_group": "P-1", "share_of_atoms": 0.324, "formation_energy_eV_per_atom": -0.065, "structure_is_from": "the Materials Project"}, {"formula": "Al", "share_of_atoms": 0.009}], "energy_above_that_mixture_meV_per_atom": 36}, "notes_on_the_results": {"notes": ["The relaxed crystal is itself among the listed phases, one from Alexandria.", "No moments survive from a start with parallel spins."]}, "run_times": {"relaxation_and_ground_state": ["The learned potential PET-MAD, first guess at the structure, which DFT may not use (9 atoms): 10 s on 4 vCPUs (AMD EPYC).", "r²SCAN single point, 4 runs (9 atoms): from 6 s (175 k-points, spin-polarised) to 11 s (1,500 k-points) on 4 vCPUs (Intel Xeon), summing to 32 s.", "r²SCAN relaxation (9 atoms, 588 k-points, 8 steps): 15 s on 4 vCPUs (Intel Xeon).", "r²SCAN relaxation (9 atoms, 1,500 k-points, 4 steps): 8 s on 16 vCPUs (Intel Xeon).", "r²SCAN single point with band energies (9 atoms, 768 k-points, bands at 251 k-points): 15 s on 4 vCPUs (Intel Xeon).", "Together these used 6.9 vCPU-minutes."]}}